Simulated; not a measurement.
{"formula": "Mo2N", "space_group": "I4_1/amd", "property": "relaxed structure and ground state", "method": {"name": "rVV10", "program": "VASP 6.6.1", "in_general": "The crystal is relaxed with density functional theory in VASP, a plane-wave PAW code, using rVV10, a nonlocal van der Waals functional, with spin. DFT starts from a learned potential's guess (PET-MAD or PET-OMat) where that lies near the starting structure, and from the starting structure too where the guess goes far. A few collinear magnetic orders are tried wherever a moment survives, and the relaxation keeps the starting symmetry unless such an order lowers it. All this is at 0 K, for perfectly ordered crystals, without zero-point energy, spin–orbit coupling or a Hubbard U. VASP gives the energies, forces and stresses, and our own optimiser moves the atoms and the cell, with the stress corrected for the finite cutoff."}, "values": {"volume_Å3_per_atom": 12.42, "density_g_per_cm3": 9.18, "formation_energy_eV_per_atom": -0.264, "band_gap_eV": 0.0, "magnetic_order": "none"}, "structure": {"origin_choice": 2, "cell": {"a": 4.296, "c": 8.074}, "sites": [["Mo", "8e", 0, 0.25, 0.1377], ["N", "4a", 0, 0.75, 0.125]], "relaxed_in": "rVV10", "starting_structure": "a measured one from the Crystallography Open Database", "before_relaxation": {"space_group": "I4_1/amd", "origin_choice": 2, "cell": {"a": 4.2, "c": 8}, "sites": [["Mo", "8e", 0, 0.25, 0.133], ["N", "4a", 0, 0.75, 0.125]]}}, "measured": ["Measured at an unlisted temperature: a = 4.200 Å and c = 8.000 Å (Monatshefte für Chemie 101, 127, 1970; COD 1541975). The relaxed volume is 5.6% larger. In the measured cell, the relaxed fractional coordinates put every atom within 0.04 Å of its measured place."], "notes_on_the_results": {"notes": ["Relaxed Mo₂N: space group I4_1/amd, 6 atoms in the primitive cell, 12.42 Å³ per atom, 9.18 g/cm³", "Neighbours: Mo has 3 N (1 at 2.12 and 2 at 2.15 Å) and 12 Mo at 2.81 to 3.09 Å. N has 6 Mo (2 at 2.12 and 4 at 2.15 Å) [NMo₆ octahedron].", "Formation energy: −0.264 eV per atom, from bcc Mo (space group Im-3m) and N₂ molecules.", "Magnetism: no moments. No lower state came from starting with parallel or opposed spins.", "Band gap (rVV10): none, so it is a metal. The density of states at the Fermi level, averaged over about 0.1 eV, is 0.79 per eV per atom."]}, "run_times": {"this_calculation": ["VASP, rVV10 single point, 12 runs: from 27 s (6 atoms, 400 k-points, light settings) to 4.7 min (12 atoms, 216 k-points, spin-polarised, light settings) on 16 vCPUs, summing to 16 min.", "The learned potential PET-OMat, finite-difference Hessian to precondition DFT's relaxation, 2 runs (6 atoms): 7 to 12 s each on 4 vCPUs (AMD EPYC).", "VASP, rVV10 relaxation, 2 runs (6 atoms): 91 s (245 k-points, 4 steps) and 2.7 min (600 k-points, 5 steps) on 16 vCPUs (AMD EPYC).", "VASP, rVV10 single point with band energies (6 atoms, 600 k-points, bands at 163 k-points): 83 s on 16 vCPUs (AMD EPYC).", "Together these used 5.8 vCPU-hours."]}}